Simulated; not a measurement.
{"formula": "La3Pd12Sn", "space_group": "P4/mmm", "property": "relaxed structure and formation energy", "method": {"name": "r²SCAN", "program": "dft", "known_error": "On alloys and other crystals with few anions or none in our tests, it missed measured formation enthalpies by 0.05 eV per atom and volumes by 1.5% on average. Its competing phases and elements may have used any of our builds. Put on one zero, their energies agreed within 0.13 meV per atom in nine of ten, but about one magnetic run in fifty ended in another state."}, "notes": ["A learned potential took the relaxation's first steps, and DFT finished it. No distortion of lower symmetry was looked for, except any that an order of spins or orbitals brings, so the crystal may be unstable against one.", "The values with spin–orbit coupling rest on a further run, with no atom moved. All the others leave it out.", "The hull is built from a list of measured and predicted phases of these elements, in the same method. Most of those were relaxed by a learned potential and then loosely by DFT, which in a few left the potential's cell as it was.", "In our tests the cohesive energies of 22 transition metals missed by 0.4 eV per atom on average, and a compound carries its elements' errors in proportion.", "The states at the Fermi level are averaged over about 0.1 eV.", "A label such as La1 counts that element's sites, in the structure's order.", "The formation energy is relative to double hcp La, fcc Pd (ferromagnetic in r²SCAN, unlike the real metal; the moments lower that metal by about 10 meV per Pd atom) and grey Sn.", "Our list of phases has no other structure of this formula, so none was compared.", "r²SCAN puts grey tin, the reference for Sn, about 0.1 eV per atom too far below white tin, the metal (against the real difference in Mehl et al., arXiv:2010.07168). So a metal's formation energy can be about 0.1 eV too high for each Sn atom, as our fit to measured intermetallics also finds, with a wide scatter. That changes its energy above the hull only where elemental Sn is a competing phase."], "structure": {"cell": {"a": 4.176, "c": 16.447}, "sites": [["La", "1a", 0, 0, 0], ["La", "2g", 0, 0, 0.2563], ["Pd", "1c", 0.5, 0.5, 0], ["Pd", "1d", 0.5, 0.5, 0.5], ["Pd", "2h", 0.5, 0.5, 0.2591], ["Pd", "4i", 0, 0.5, 0.1287], ["Pd", "4i", 0, 0.5, 0.387], ["Sn", "1b", 0, 0, 0.5]], "relaxed_in": "r²SCAN", "before_relaxation": {"source": "a calculated one from the Alexandria database", "space_group": "P4/mmm", "cell": {"a": 4.205, "c": 16.59}, "sites": [["La", "1a", 0, 0, 0], ["La", "2g", 0, 0, 0.2557], ["Pd", "1c", 0.5, 0.5, 0], ["Pd", "1d", 0.5, 0.5, 0.5], ["Pd", "2h", 0.5, 0.5, 0.2586], ["Pd", "4i", 0, 0.5, 0.1284], ["Pd", "4i", 0, 0.5, 0.3862], ["Sn", "1b", 0, 0, 0.5]]}}, "values": {"formation_energy_eV_per_atom": -0.727, "energy_above_hull_meV_per_atom": 13, "cohesive_energy_eV_per_atom": 4.74, "band_gap_eV": 0.0, "states_at_fermi_level_per_eV_per_atom": 0.23, "unenhanced_sommerfeld_coefficient_mJ_per_K2_per_mol_of_atoms": 0.53, "density_g_per_cm3": 10.49, "volume_Å3_per_atom": 17.92, "magnetic_order": "none", "formation_energy_with_spin_orbit_eV_per_atom": -0.723, "band_gap_with_spin_orbit_eV": 0.0, "states_at_fermi_level_with_spin_orbit_per_eV_per_atom": 0.23, "dimensions_of_bonding": 3, "is_polar": false, "nearest_neighbours_Å": {"Pd–Pd": 2.79, "Pd–Sn": 2.79, "La–Pd": 2.95}, "neighbours": {"La1 and La2": "12 Pd at 2.95 to 3.00 Å [cuboctahedron]", "Pd1, Pd3 and Pd4": "4 La at 2.95 to 2.97 Å and 8 Pd at 2.95 to 2.99 Å [cuboctahedron]", "Pd2": "8 Pd at 2.79 Å and 4 Sn at 2.95 Å [cuboctahedron]", "Pd5": "8 Pd (2 at 2.79, 4 at 2.95 and 2 at 2.96 Å), 2 Sn at 2.79 Å and 2 La at 3.00 Å [cuboctahedron]", "Sn": "12 Pd (8 at 2.79 and 4 at 2.95 Å) [cuboctahedron]"}, "lowest_mixture_of_other_formulas": [{"formula": "LaPd3", "space_group": "Pm-3m", "share_of_atoms": 0.75, "formation_energy_eV_per_atom": -0.82, "structure_is_from": "the Materials Project"}, {"formula": "Pd3Sn", "space_group": "Pm-3m", "share_of_atoms": 0.25, "formation_energy_eV_per_atom": -0.5, "structure_is_from": "the Materials Project"}], "energy_above_that_mixture_meV_per_atom": 13}, "notes_on_the_results": {"notes": ["The relaxed crystal is itself among the listed phases, one from Alexandria.", "No lower state came from starting with parallel spins."]}, "run_times": {"relaxation_and_ground_state": ["The learned potential PET-MAD, first guess at the structure, which DFT may not use (16 atoms): 11 s on 4 vCPUs (AMD EPYC).", "r²SCAN single point, 4 runs (16 atoms): from 18 s to 45 s (both of those: 144 k-points, spin-polarised, light settings) on 4 vCPUs, summing to 1.9 min.", "r²SCAN single point (16 atoms, 726 k-points): 36 s on 16 vCPUs (Intel Xeon).", "r²SCAN relaxation (16 atoms, 243 k-points, 5 steps): 12 s on 16 vCPUs (AMD EPYC).", "r²SCAN single point with band energies (16 atoms, 196 k-points, bands at 102 k-points): 45 s on 16 vCPUs (Intel Xeon).", "r²SCAN single point with density of states (16 atoms, 98 k-points, 784-point k-mesh for the density of states): 9 s on 16 vCPUs (AMD EPYC).", "r²SCAN+SOC single point with density of states (16 atoms, 98 k-points, 784-point k-mesh for the density of states): 40 s on 16 vCPUs (AMD EPYC).", "Together these used 46 vCPU-minutes."]}}